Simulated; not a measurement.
{"formula": "Mg2IrCu", "space_group": "Fm-3m", "property": "Bader charges", "method": {"name": "r²SCAN, with Bader's analysis of the density", "program": "our DFT code", "known_error": "In our tests on over 100 crystals, our DFT code's and VASP's mean charges of an element differed by 0.01 e in the median, and by about 0.3 e at most, in perchlorates, where our DFT code's match a calculation with all the electrons."}, "notes": ["A Bader charge is not an oxidation state: in a salt it's usually smaller, and in an alloy it also counts how the atoms share the space.", "Our own script averages the atoms' charges, and gives any maximum of the density on a bond between two like atoms of a non-metal or metalloid to those atoms.", "Electrons between the atoms, as in an electride, count as an atom's unless the density has a maximum there.", "The values leave out spin–orbit coupling."], "structure": {"cell": {"a": 6.189}, "sites": [["Mg", "8c", 0.25, 0.25, 0.25], ["Ir", "4a", 0, 0, 0], ["Cu", "4b", 0.5, 0.5, 0.5]], "relaxed_in": "r²SCAN", "starting_structure": "a calculated one from the Alexandria database"}, "values": {"mean_charges_e": {"Mg": 1.59, "Ir": -2.51, "Cu": -0.68}, "mean_basin_volumes_Å3": {"Mg": 5.2, "Ir": 31.0, "Cu": 17.9}}, "ground_state": {"method": "r²SCAN", "program": "our DFT code", "energy_above_hull_meV_per_atom": 34, "magnetic_order": "none"}, "run_times": {"this_property": ["Our DFT code, r²SCAN single point with Bader charges (4 atoms, 15×15×15 k-mesh): 9 s on 4 vCPUs (AMD EPYC)."]}}